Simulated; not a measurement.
{"series": "Ions by the loss of F from SiF(NMe2)ₙ, in the gas", "what_changes": "the number of NMe2 ligands, n", "about": "These values are gathered from the members' own records, and the series may have further members that aren't given here. A pair of members is compared in the methods that have both. The methods disagree on it if two put it in opposite orders, each by more than any stated margin, and it's otherwise too close to tell if one is within that margin. Signs are counted likewise. A percentage is null where the mean size is within the margin. Agreement between methods doesn't show that they're right.", "quantities": [{"quantity": "the threshold at 0 K of dissociative attachment, with the electron on what is lost, in eV", "methods_and_checks": ["A threshold is the least energy that an electron has to bring for the parts at rest, with no barrier or resonance calculated, and a negative one means that the step gives out energy. Single points in PySCF, in a triple-zeta basis with diffuse functions (quadruple zeta for CCSD(T)), on ωB97X-D3(BJ) structures, with a shared spin–orbit shift and, unless the value is vertical, zero-point energy. A member may never have been made. Each ion has the lowest form that any start reached. Other isomers weren't searched for, and may lie lower. Thresholds of attachment aren't checked against measurements."], "members": [{"member": "e⁻ + SiF → Si + F⁻", "ωB97M-V": 2.8, "PBE0-D3(BJ)": 2.72, "r²SCAN-D4": 2.75, "B2GP-PLYP-D3(BJ)": 2.68, "CCSD(T)": 2.7}, {"member": "e⁻ + SiF(NMe2) → Si(NMe2) + F⁻", "ωB97M-V": 3.07, "PBE0-D3(BJ)": 2.89, "r²SCAN-D4": 2.93, "B2GP-PLYP-D3(BJ)": 2.92, "CCSD(T)": 2.98}, {"member": "e⁻ + SiF(NMe2)2 → Si(NMe2)2 + F⁻", "ωB97M-V": 1.2, "PBE0-D3(BJ)": 1.45, "r²SCAN-D4": 1.6, "B2GP-PLYP-D3(BJ)": 1.31, "CCSD(T)": 1.29}, {"member": "e⁻ + SiF(NMe2)3 → Si(NMe2)3 + F⁻", "ωB97M-V": 3.74, "PBE0-D3(BJ)": 3.52, "r²SCAN-D4": 3.53, "B2GP-PLYP-D3(BJ)": 3.61}], "agreement": {"margin": 0.05, "all methods": {"on_each_member's_sign": {"agree": 4, "disagree": 0}, "on_each_pair's_order": {"agree": 6, "disagree": 0}}, "PBE0-D3(BJ) against ωB97M-V": {"on_each_member's_sign": {"agree": 4, "disagree": 0}, "on_each_pair's_order": {"agree": 6, "disagree": 0}, "mean_difference": -0.0575, "mean_absolute_difference_as_percent_of_the_mean_size": 6.8, "mean_absolute_difference_in_changes_between_members_as_percent_of_their_mean_size": 19.1}, "r²SCAN-D4 against ωB97M-V": {"on_each_member's_sign": {"agree": 4, "disagree": 0}, "on_each_pair's_order": {"agree": 6, "disagree": 0}, "mean_difference": 0.0, "mean_absolute_difference_as_percent_of_the_mean_size": 7.4, "mean_absolute_difference_in_changes_between_members_as_percent_of_their_mean_size": 24.3}, "B2GP-PLYP-D3(BJ) against ωB97M-V": {"on_each_member's_sign": {"agree": 4, "disagree": 0}, "on_each_pair's_order": {"agree": 6, "disagree": 0}, "mean_difference": -0.0725, "mean_absolute_difference_as_percent_of_the_mean_size": 4.7, "mean_absolute_difference_in_changes_between_members_as_percent_of_their_mean_size": 10.0}, "CCSD(T) against ωB97M-V": {"on_each_member's_sign": {"agree": 3, "disagree": 0}, "on_each_pair's_order": {"agree": 3, "disagree": 0}, "mean_difference": -0.0333, "mean_absolute_difference_as_percent_of_the_mean_size": 4.0, "mean_absolute_difference_in_changes_between_members_as_percent_of_their_mean_size": 10.2}}}, {"quantity": "the threshold at 0 K of dissociative ionisation, in eV", "methods_and_checks": ["A threshold is the least energy that an electron has to bring for the parts at rest, with no barrier or resonance calculated, and a negative one means that the step gives out energy. Single points in PySCF, in a triple-zeta basis with diffuse functions (quadruple zeta for CCSD(T)), on ωB97X-D3(BJ) structures, with a shared spin–orbit shift and, unless the value is vertical, zero-point energy. A member may never have been made. Each ion has the lowest form that any start reached. Other isomers weren't searched for, and may lie lower. The check that follows covers only the members that are marked as within it. On 16 measured thresholds of dissociative ionisation (of halomethanes, three hydrides and three carbonyls), ωB97M-V is off by a mean of 0.25 eV (2.1%), which passes the limit of 3% that was set beforehand, as do its trends."], "members": [{"member": "e⁻ + SiF → Si⁺ + F + 2 e⁻", "ωB97M-V": 14.03, "PBE0-D3(BJ)": 14.14, "r²SCAN-D4": 14.33, "B2GP-PLYP-D3(BJ)": 14.03, "CCSD(T)": 14.16}, {"member": "e⁻ + SiF(NMe2) → Si(NMe2)⁺ + F + 2 e⁻", "ωB97M-V": 12.64, "PBE0-D3(BJ)": 12.65, "r²SCAN-D4": 12.8, "B2GP-PLYP-D3(BJ)": 12.62, "CCSD(T)": 12.73}, {"member": "e⁻ + SiF(NMe2)2 → Si(NMe2)2⁺ + F + 2 e⁻", "ωB97M-V": 12.09, "PBE0-D3(BJ)": 12.01, "r²SCAN-D4": 12.12, "B2GP-PLYP-D3(BJ)": 12.04, "CCSD(T)": 12.17}, {"member": "e⁻ + SiF(NMe2)3 → Si(NMe2)3⁺ + F + 2 e⁻", "ωB97M-V": 11.86, "PBE0-D3(BJ)": 11.73, "r²SCAN-D4": 11.83, "B2GP-PLYP-D3(BJ)": 11.77}], "agreement": {"margin": 0.05, "all methods": {"on_each_member's_sign": {"agree": 4, "disagree": 0}, "on_each_pair's_order": {"agree": 6, "disagree": 0}}, "PBE0-D3(BJ) against ωB97M-V": {"on_each_member's_sign": {"agree": 4, "disagree": 0}, "on_each_pair's_order": {"agree": 6, "disagree": 0}, "mean_difference": -0.0225, "mean_absolute_difference_as_percent_of_the_mean_size": 0.7, "mean_absolute_difference_in_changes_between_members_as_percent_of_their_mean_size": 11.5}, "r²SCAN-D4 against ωB97M-V": {"on_each_member's_sign": {"agree": 4, "disagree": 0}, "on_each_pair's_order": {"agree": 6, "disagree": 0}, "mean_difference": 0.115, "mean_absolute_difference_as_percent_of_the_mean_size": 1.0, "mean_absolute_difference_in_changes_between_members_as_percent_of_their_mean_size": 15.9}, "B2GP-PLYP-D3(BJ) against ωB97M-V": {"on_each_member's_sign": {"agree": 4, "disagree": 0}, "on_each_pair's_order": {"agree": 6, "disagree": 0}, "mean_difference": -0.04, "mean_absolute_difference_as_percent_of_the_mean_size": 0.3, "mean_absolute_difference_in_changes_between_members_as_percent_of_their_mean_size": 4.2}, "CCSD(T) against ωB97M-V": {"on_each_member's_sign": {"agree": 3, "disagree": 0}, "on_each_pair's_order": {"agree": 3, "disagree": 0}, "mean_difference": 0.1, "mean_absolute_difference_as_percent_of_the_mean_size": 0.8, "mean_absolute_difference_in_changes_between_members_as_percent_of_their_mean_size": 2.6}}}, {"quantity": "the threshold at 0 K of dissociative attachment, with the electron on what remains, in eV", "methods_and_checks": ["A threshold is the least energy that an electron has to bring for the parts at rest, with no barrier or resonance calculated, and a negative one means that the step gives out energy. Single points in PySCF, in a triple-zeta basis with diffuse functions (quadruple zeta for CCSD(T)), on ωB97X-D3(BJ) structures, with a shared spin–orbit shift and, unless the value is vertical, zero-point energy. A member may never have been made. Each ion has the lowest form that any start reached. Other isomers weren't searched for, and may lie lower. Thresholds of attachment aren't checked against measurements."], "members": [{"member": "e⁻ + SiF → Si⁻ + F", "ωB97M-V": 4.85, "PBE0-D3(BJ)": 4.5, "r²SCAN-D4": 4.52, "B2GP-PLYP-D3(BJ)": 4.78, "CCSD(T)": 4.64}, {"member": "e⁻ + SiF(NMe2) → Si(NMe2)⁻ + F", "note": "The singlet of Si(NMe2)⁻ lies too close to its triplet to be sure of its spin.", "ωB97M-V": 6.35, "PBE0-D3(BJ)": 5.88, "r²SCAN-D4": 5.92, "B2GP-PLYP-D3(BJ)": 6.21, "CCSD(T)": 6.18}, {"member": "e⁻ + SiF(NMe2)3 → Si(NMe2)3⁻ + F", "ωB97M-V": 5.95, "PBE0-D3(BJ)": 5.85, "r²SCAN-D4": 5.95, "B2GP-PLYP-D3(BJ)": 6.04}], "agreement": {"margin": 0.05, "all methods": {"on_each_member's_sign": {"agree": 3, "disagree": 0}, "on_each_pair's_order": {"agree": 2, "disagree": 0, "too_close_to_tell": 1}}, "PBE0-D3(BJ) against ωB97M-V": {"on_each_member's_sign": {"agree": 3, "disagree": 0}, "on_each_pair's_order": {"agree": 2, "disagree": 0, "too_close_to_tell": 1}, "mean_difference": -0.307, "mean_absolute_difference_as_percent_of_the_mean_size": 5.4, "mean_absolute_difference_in_changes_between_members_as_percent_of_their_mean_size": 24.7}, "r²SCAN-D4 against ωB97M-V": {"on_each_member's_sign": {"agree": 3, "disagree": 0}, "on_each_pair's_order": {"agree": 2, "disagree": 0, "too_close_to_tell": 1}, "mean_difference": -0.253, "mean_absolute_difference_as_percent_of_the_mean_size": 4.4, "mean_absolute_difference_in_changes_between_members_as_percent_of_their_mean_size": 28.7}, "B2GP-PLYP-D3(BJ) against ωB97M-V": {"on_each_member's_sign": {"agree": 3, "disagree": 0}, "on_each_pair's_order": {"agree": 3, "disagree": 0}, "mean_difference": -0.04, "mean_absolute_difference_as_percent_of_the_mean_size": 1.7, "mean_absolute_difference_in_changes_between_members_as_percent_of_their_mean_size": 15.3}, "CCSD(T) against ωB97M-V": {"on_each_member's_sign": {"agree": 2, "disagree": 0}, "on_each_pair's_order": {"agree": 1, "disagree": 0}, "mean_difference": -0.19, "mean_absolute_difference_as_percent_of_the_mean_size": 3.4, "mean_absolute_difference_in_changes_between_members_as_percent_of_their_mean_size": 2.7}}}]}